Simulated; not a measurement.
{"formula": "ScCoIrB2", "space_group": "I-4m2", "property": "Mössbauer parameters", "of": {"nucleus": "193Ir"}, "method": {"name": "r²SCAN", "program": "dft", "known_error": "These runs use's own PAW data, which differ from the ground state's."}, "notes": ["Spin–orbit coupling is left out, which can move the gradients at and beside Ir. In our tests it moved some heavy elements' by next to nothing, and Bi's in Bi₂Se₃ by over half.", "The remaining notes are on the crystal's structure and ground state.", "r²SCAN puts the magnetic metals Cr, Fe and Co too low in energy beside many of their compounds, so one that has been made can seem unstable, most of all where that element is among its competing phases."], "structure": {"cell": {"a": 3.624, "c": 8.56}, "sites": [["Sc", "2a", 0, 0, 0], ["Co", "2c", 0, 0.5, 0.25], ["Ir", "2d", 0, 0.5, 0.75], ["B", "4e", 0, 0, 0.3823]], "relaxed_in": "r²SCAN", "starting_structure": "a calculated one from the Open Quantum Materials Database"}, "values": {"sites": {"Ir": {"isomer_shift_mm_per_s": 1.27, "quadrupole_splitting_mm_per_s": 3.32, "Vzz_1e21_V_per_m2": 21.5, "asymmetry": 0, "Vzz_axis": "along c"}}}, "ground_state": {"method": "r²SCAN", "program": "dft", "energy_above_hull_meV_per_atom": 40, "magnetic_order": "none"}, "notes_on_the_results": {"notes": ["The parameters are for atoms at rest. Velocities are for the γ ray of 73 keV. The splitting has the sign of eQVzz, for the ground level's tabulated quadrupole moment Q of +751 mb (Stone, IAEA, INDC(NDS)-0833, 2021).", "By Löwdin's projections in the DFT code, Ir's d orbitals hold 7.83 electrons, and dxy + dx²−y² − (dxz + dyz)/2 − dz² is −0.13, with z along the axis of Vzz. These counts move charge from anions to cations, so they compare only between sites with like neighbours, and to about 0.03 electron. A positive imbalance makes Vzz more positive, but uneven p orbitals, which aren't counted, often outweigh it.", "The isomer shift is against Ir metal, from the density at the nucleus by a straight line that is fitted to the measured shifts of 7 sites. So few sites make the known error itself unsure, and five of them are complex ions, which we calculated in salts of our own choice."]}, "run_times": {"this_property": ["r²SCAN single point with electric field gradients (5 atoms, 6,912 k-points): 42 s on 4 vCPUs (Intel Xeon).", "r²SCAN single point with electric field gradients on a coarser k-mesh as a check (5 atoms, 3,888 k-points): 42 s on 4 vCPUs (Intel Xeon).", "r²SCAN single point (5 atoms, 1,600 k-points): 13 s on 4 vCPUs (AMD EPYC).", "Together these used 6.5 vCPU-minutes."]}}